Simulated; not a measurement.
{"formula": "GaMo4Te8", "space_group": "F-43m", "property": "refractive index and optical absorption", "method": {"name": "r²SCAN+rVV10 by independent particles, moved to HSE06's gap, without excitons, local fields, phonons or spin–orbit coupling", "program": "dft", "known_error": "We have no test on magnets, and in our tests on 54 other crystals with direct gaps over 1.2 eV, it missed the refractive index measured below the gap by 3% on average."}, "notes": ["Spin–orbit coupling, which is left out, may change the gap and this spectrum.", "The onsets share the error of HSE06's gap. We have no test on such magnets, and in our tests on 44 magnetic insulators of 3d metals HSE06 missed the measured gap by 0.7 eV on average.", "The remaining notes are on the crystal's structure and ground state.", "r²SCAN+rVV10 can choose the wrong magnetic order, or give one to a crystal that really has none."], "caution": "Some of these results are doubtful; see the notes after them.", "structure": {"cell": {"a": 10.927}, "sites": [["Ga", "4a", 0, 0, 0], ["Mo", "16e", 0.4022, 0.4022, 0.4022], ["Te", "16e", 0.1378, 0.1378, 0.1378], ["Te", "16e", 0.6369, 0.6369, 0.6369]], "relaxed_in": "r²SCAN+rVV10", "starting_structure": "a guess, made by putting other elements into another crystal's structure, and relaxing or resizing it with learned potentials"}, "values": {"refractive_index_at_long_wavelengths": 3.93, "electronic_permittivity": 15.4, "refractive_index_at_589_nm": 4.47, "abbe_number": null, "onset_of_direct_absorption_at_1_per_μm_eV": 0.78, "onset_above_band_gap_eV": 0.03, "onset_of_direct_absorption_at_10_per_μm_eV": 1.84, "direct_absorption_at_589_nm_per_μm": 11, "efficiency_of_an_ideal_solar_cell_0.5_μm_thick_by_direct_absorption_percent": 22.4}, "ground_state": {"method": "r²SCAN+rVV10", "program": "dft", "energy_above_hull_meV_per_atom": 14, "magnetic_order": "ferromagnetic", "kind_of_order_is_decided_in_this_method": false}, "notes_on_the_results": {"notes": ["Every transition is moved up by 0.50 eV, which makes the least direct gap 0.77 eV, as in HSE06. That is also its band gap, to within 0.02 eV.", "The transition across r²SCAN+rVV10's least direct gap, at X, is forbidden or nearly so: its Kane energy 2|p|²/m is under 0.01 eV. The first transition at that point whose mean Kane energy is 1 eV or more lies 1.61 eV higher.", "The polarisations' onsets lie close together: their spread, from where one reaches 1 per μm to where all do, is 0.01 eV.", "Up to 8 eV, the mean ε₂, smoothed by 0.1 eV, has peaks of 3.5 at 1.1 eV, 16 at 2.6 eV, 19 at 3.5 eV and 19 at 4.8 eV.", "Light of 589 nm lies above the direct gap, so the index there is the real part of a complex one, which we haven't tested and which can change fast with the wavelength. The mean index rises by 0.1334 from 656 to 486 nm, for an Abbe number of 26.2, which doesn't count, since the crystal absorbs at or near those wavelengths.", "Sunlight (AM1.5G) offers 57.5 mA/cm² above the band gap of 0.75 eV, of which a film 500 nm thick on a mirror, with no reflection at its front, absorbs 51.8. With only the radiative loss of a perfect absorber with that gap, a film's efficiency would be 22.4%. That is as uncertain as the absorption near the edge.", "The shift exceeds the gap that it corrects, so the strength of the absorption near the edge is uncertain. Where that absorption is strong, the index is uncertain too, even at long wavelengths. In a magnet one shift for all transitions is crude, and those within an ion's own shell, which colour many such crystals, are missing. Its magnetic order, with its orbitals, has less symmetry than the given structure, and so adds to any difference between polarisations. Domains, or warmth, would average that part out. If p, d or f levels of Te form a band edge, spin–orbit coupling mixes them, which can brighten a weak or forbidden transition, though not one that parity forbids.", "The order of its spins splits polarisations that the given structure makes alike, so the spread of the onsets is unsure, and the birefringence may owe something to that order.", "HSE06 can hold up moments and open a false gap in a compound of a 4d or 5d metal that is really a metal, as many ruthenates and molybdates are.", "The remaining notes are on the crystal's structure and ground state.", "The magnetic order is undecided, since no other order was obtained on this structure.", "A distortion to a lower symmetry strains the crystal by up to 0.9% and shifts atoms by up to 0.06 Å, which is averaged out in the structure that is given.", "In r²SCAN+rVV10, a gap as narrow as this crystal's is often half the real one, or less."]}, "run_times": {"this_property": ["HSE06 single point with band energies, 2 runs (13 atoms, 3×3×3 k-mesh, bands at 5 k-points, spin-polarised): 63 to 82 s each on 16 vCPUs (AMD EPYC).", "PBEsol+U single point, 2 runs (13 atoms, 2×2×2 k-mesh, spin-polarised): 11 to 18 s each on 4 vCPUs (Intel Xeon).", "PBEsol+U search for the lowest filling of the orbitals (13 atoms, 2×2×2 k-mesh, spin-polarised, light settings): 76 s on 4 vCPUs (Intel Xeon).", "HSE06 single point (13 atoms, 3×3×3 k-mesh, spin-polarised): 38 s on 16 vCPUs (AMD EPYC).", "r²SCAN+rVV10 single point with independent-particle optics (13 atoms, 432 k-points, 179 bands, k·p interpolation between the k-points, spin-polarised): 2.4 min on 16 vCPUs (AMD EPYC).", "r²SCAN+rVV10 single point with independent-particle optics (13 atoms, 432 k-points, 1 k-point for the optics, 37 empty bands, spin-polarised): 2.4 min on 16 vCPUs (AMD EPYC).", "Together these used 2.2 vCPU-hours."]}}